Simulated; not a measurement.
{"formula": "VAsTe4", "space_group": "C2/m", "property": "band gap", "method": {"name": "HSE06, without phonons or spin–orbit coupling", "program": "dft", "known_error": "In our tests HSE06 left no gap in two magnets that are measured to have one of about 1 eV or more."}, "notes": ["The calculation keeps the crystal's symmetry, so it could miss a gap that needs orbitals or charges to order, or atoms to pair.", "The remaining notes are on the crystal's structure and ground state.", "r²SCAN+rVV10 can give a metal moments that are too large, or that the real one lacks, and can choose the wrong order."], "caution": "The crystal's structure or ground state is in some doubt; see the notes after the results.", "values": {"band_gap_eV": 0.0}, "structure": {"cell": {"a": 13.496, "b": 3.55, "c": 7.125, "beta": 98.47}, "sites": [["V", "2a", 0, 0, 0], ["As", "2d", 0, 0.5, 0.5], ["Te", "4i", 0.1253, 0, 0.3411], ["Te", "4i", 0.3781, 0, 0.1407]], "relaxed_in": "r²SCAN+rVV10", "starting_structure": "a calculated one from the Alexandria database"}, "ground_state": {"method": "r²SCAN+rVV10", "program": "dft", "energy_above_hull_meV_per_atom": 89, "band_gap_eV": 0.0, "band_gap_with_spin_orbit_eV": 0.0, "magnetic_order": "ferromagnetic", "kind_of_order_is_decided_in_this_method": false}, "notes_on_the_results": {"notes": ["Neither spin has a gap at the Fermi level in HSE06.", "The remaining notes are on the crystal's structure and ground state.", "The magnetic order is undecided, since the lowest states are too close to rank with confidence."]}, "run_times": {"this_property": ["HSE06 single point with band energies, 2 runs (6 atoms, 96 k-points, bands at 11 k-points, spin-polarised): 52 s each on 16 vCPUs (AMD EPYC).", "PBEsol+U single point, 6 runs (6 atoms, 16 k-points, spin-polarised): 5 to 8 s each on 4 vCPUs (AMD EPYC), summing to 41 s.", "PBEsol+U search for the lowest filling of the orbitals (6 atoms, 16 k-points, spin-polarised, light settings): 61 s on 4 vCPUs (AMD EPYC).", "Together these used 35 vCPU-minutes."]}}